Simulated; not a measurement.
{"formula": "Ca5MgGa6", "space_group": "Immm", "property": "optical response and colour of a metal", "method": {"name": "r²SCAN", "program": "dft", "known_error": "In our tests on 21 metals, its reflectance near 633 nm missed the measured one by 4 percentage points in the median, but by 19 to 28 in copper, TiN and AuAl₂, and in an earlier test by 38 in VN."}, "notes": ["The spectrum is that of independent particles, without local fields or spin–orbit coupling. The free electrons' damping isn't calculated, but taken as 0.1 eV. The transitions between bands are smeared by 0.1 eV, and their lifetimes, which would smooth peaks and dips, are left out.", "A reflectance is a flat surface's at normal incidence, and the colour is that of its mirror reflection in daylight. They and ε are means over polarisations. The film is free-standing and has that mean ε, and the sunlight is AM1.5G. The sphere is far smaller than the wavelength, and a value for a range is a mean over photon energy. The dip is the lowest clear local minimum from 390 to 750 nm, and its place is only rough.", "The lowest plasmon is taken as the first energy at which ε₁ rises through zero with an ε₂ under 2, or under 5 if that zero is sharp. The strongest peak of energy loss can lie far higher. Over 8 eV ε₁ often grazes zero, so the plasmon can be many eV wide, and another zero could have counted. Its energy hasn't been tested against measurement."], "structure": {"cell": {"a": 5.201, "b": 6.971, "c": 15.335}, "sites": [["Ca", "2a", 0, 0, 0], ["Ca", "4i", 0, 0, 0.3155], ["Ca", "4j", 0.5, 0, 0.1581], ["Mg", "2d", 0.5, 0, 0.5], ["Ga", "4h", 0, 0.2014, 0.5], ["Ga", "8l", 0, 0.2917, 0.1554]], "relaxed_in": "r²SCAN", "starting_structure": "a calculated one from the Alexandria database"}, "values": {"unscreened_plasma_energy_of_free_electrons_eV": 3.82, "least_unscreened_plasma_energy_over_polarisations_eV": 3.01, "polarisation_of_plasmon_and_onset": "along a", "lowest_plasmon_eV": 12.18, "interband_onset_eV": null, "reflectance_percent": {"450 nm": 60, "550 nm": 63, "633 nm": 70, "650 nm": 71}, "permittivity_at_633_nm": {"ε1": -12, "ε2": 14}, "dip_in_reflectance": {"wavelength_nm": 490, "reflectance_percent": 54}, "interband_ε2": {"0.5 eV": 119, "0.75 eV": 49, "1 eV": 35, "1.25 eV": 35, "1.5 eV": 25, "2 eV": 13, "3 eV": 8.5, "5 eV": 5.6}, "plasmonic_quality_−ε1/ε2_at_633_nm": 0.86, "colour_CIELAB": {"L*": 84, "a*": 5, "b*": 5, "C*": 7}, "sunlight_absorbed_by_an_opaque_piece_percent": 31, "daylight_through_a_10_nm_film_percent": 33, "width_of_hyperbolic_range_eV": 0.0, "absorption_of_a_small_sphere_in_water_um2_per_um3": {"400 to 700 nm": 22, "700 to 1350 nm": 3.8}, "mean_interband_ε2_from_800_to_2500_nm": 45}, "ground_state": {"method": "r²SCAN", "program": "dft", "energy_above_hull_meV_per_atom": 78, "magnetic_order": "none"}, "notes_on_the_results": {"notes": ["The free electrons' plasma energy is 3.82 eV (4.2 along a, 3.0 along b and 4.2 along c). The plasmon is given for light polarised along a, where the crystal conducts best. With the transitions between bands, the lowest plasmon lies at 12.18 eV, where that polarisation's ε₁ rises through zero and ε₂, with the free electrons' part, is 0.25.", "For light polarised along a, the ε₂ of the transitions between bands is already over 1 at 0.3 eV, the lowest energy that is looked at, so no onset is given. A clear window, in which it stays under 1 just above the plasmon, is looked for only where the plasmon lies under 5 eV.", "At 633 nm, depending on the polarisation, it reflects 74% along a, 64% along b and 73% along c, a contrast of 10 points.", "The absorption of a small sphere of it in water has no strong, clear peak between 0.5 and 5 eV, but rises to 95 μm² per μm³ by 5 eV. The sphere's plasmon needs ε₁ near −3.5 and a small ε₂.", "From 0.66 eV to 1.24 eV, ε₁ is negative for one polarisation and positive for another. But to count as hyperbolic it has to be larger in size than ε₂ in both, and no such range is 0.05 eV wide. Within that stretch it comes nearest at 0.88 eV, where ε is −53 + 51i along a, 14 + 38i along b and −48 + 36i along c."]}, "run_times": {"this_property": ["r²SCAN single point with independent-particle optics (12 atoms, 240 k-points, 120-point k-mesh for the optics, 173 bands, k·p interpolation between the k-points): 2.1 min on 4 vCPUs (AMD EPYC)."]}}